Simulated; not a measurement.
{"formula": "Pt4AgZn8", "space_group": "Pmm2", "property": "plasma frequency and Fermi velocity", "method": {"name": "r²SCAN", "program": "The DFT code and BoltzTraP2 26.3.1", "known_error": "In our tests on 28 metals, its plasma frequencies missed the measured ones by 13% in the median and were mostly too high, most of all in the magnets Fe and FeSn, at 1.7 and 2.6 times the measured."}, "notes": ["BoltzTraP2 interpolated the bands from 480 irreducible k-points. The sums over the Fermi surface are at 300 K, without spin–orbit coupling. The plasma frequency is Drude's, unscreened. All electrons are taken to have one mean free path λ, which isn't calculated. Correlations that make electrons heavier are left out."], "values": {"plasma_frequency_eV": 5.69, "rms_fermi_velocity_1e5_m_per_s": 8.83, "resistivity_times_mean_free_path_1e-16_ohm_m2": 14.1, "lowest_plasma_frequency_eV": 4.45, "highest_plasma_frequency_eV": 7.06, "resistivity_times_mean_free_path_along_best_axis_1e-16_ohm_m2": 9.57, "resistivity_times_mean_free_path_along_worst_axis_1e-16_ohm_m2": 23.6}, "structure": {"cell": {"a": 2.796, "b": 4.277, "c": 16.151}, "sites": [["Pt", "1a", 0, 0, 0], ["Pt", "1b", 0, 0.5, 0.185], ["Pt", "1c", 0.5, 0, 0.4208], ["Pt", "1d", 0.5, 0.5, 0.6193], ["Ag", "1a", 0, 0, 0.7218], ["Zn", "1a", 0, 0, 0.2813], ["Zn", "1a", 0, 0, 0.5653], ["Zn", "1b", 0, 0.5, 0.476], ["Zn", "1b", 0, 0.5, 0.8155], ["Zn", "1c", 0.5, 0, 0.1378], ["Zn", "1c", 0.5, 0, 0.8667], ["Zn", "1d", 0.5, 0.5, 0.0289], ["Zn", "1d", 0.5, 0.5, 0.3263]], "relaxed_in": "r²SCAN", "starting_structure": "a calculated one from the Alexandria database"}, "ground_state": {"method": "r²SCAN", "program": "dft", "energy_above_hull_meV_per_atom": 93, "magnetic_order": "none"}, "notes_on_the_results": {"notes": ["The plasma frequency is 7.06 eV along b, 5.25 along a and 4.45 along c, with a root mean square of 5.69. On their own k-mesh, these sums have 0.24 states per eV and atom at the Fermi level.", "The resistivity times λ is 9.57 × 10⁻¹⁶ Ω m² along b, 15.2 along a and 23.6 along c, with a harmonic mean of 14.1."]}, "run_times": {"this_property": ["r²SCAN single point with band energies, 5 runs (13 atoms, 240 k-points): from 10 s (bands at 94 k-points) to 79 s (bands at 320 k-points) on 16 vCPUs, summing to 3.4 min.", "BoltzTraP2, band interpolation and Boltzmann transport, 3 runs (13 atoms, 9 bands): from 10 s (94 irreducible k-points) to 13 s (480 irreducible k-points) on 4 vCPUs (Intel Xeon), summing to 35 s.", "Together these used 56 vCPU-minutes."]}}